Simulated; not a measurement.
{"formula": "NdScO3", "space_group": "Pnma", "property": "the electronic and static permittivities, Born charges and optical vibrations at Γ", "method": {"name": "the dielectric response, starting from the crystal as relaxed in BLYP", "program": "our DFT code", "run_in": "BLYP", "as_run": ["Our DFT code calculated the response to a field and the vibrations at Γ by perturbation theory in BLYP, for the relaxed crystal."], "by_quantity": ["birefringence: BLYP, of the electrons alone, at long wavelengths; in size", "refractive index: BLYP, of the electrons alone, at long wavelengths"], "in_general": "Perturbation theory gives the electronic permittivity and, except in most magnets, the Born charges. Where it can't take the ground state's functional, another stands in. Harmonic vibrations give the ions' part. Against measurements, r²SCAN's electronic permittivity was typically 5% off (HSE06's 2%), at worst 31% high or 66% low, and the top frequency 3%. Across 120 crystals, r²SCAN's static permittivity was typically 4% off below 20, and 21% above. Our DFT code gives the electrons' response and force constants. A repeat uses VASP. Our own scripts take slopes where runs give only forces or Berry phases, impose symmetry and sum rules, find the modes, and apply Gonze and Lee's formulas.", "caveats": ["Our PAW files hold the 4f electrons of Nd in the core, as those of a trivalent ion, so its 4f moments and levels are left out unless a method treats that shell by name."]}, "notes": ["Our DFT code calculated the response to a field and the vibrations at Γ by perturbation theory in BLYP, for the relaxed crystal."], "values": {"electronic_permittivity": 4.79, "static_permittivity": 29.2, "refractive_index": 2.189, "birefringence": 0.059, "lowest_optical_vibration_at_Γ_in_cm⁻¹": 85, "highest_vibration_at_Γ_without_the_longitudinal_shift_in_cm⁻¹": 620, "highest_vibration_at_Γ_with_the_longitudinal_shift_in_cm⁻¹": 620}, "structure": {"cell": {"a": 5.892, "b": 8.165, "c": 5.657}, "sites": [["Nd", "4c", 0.0564, 0.25, 0.4841], ["Sc", "4a", 0, 0, 0], ["O", "4c", 0.4578, 0.25, 0.6105], ["O", "8d", 0.1999, 0.5586, 0.6991]], "relaxed_in": "BLYP", "starting_structure": "a measured one from the Crystallography Open Database"}, "notes_on_the_results": {"notes": ["Electronic permittivity ε∞, with the ions held: 4.84 along a, 4.64 along b and 4.89 along c, with a mean of 4.79. Well below the gap and above the vibrations, the mean gives a refractive index of 2.189, and the birefringence is 0.059.", "Born charges in e, as means over directions: Nd +3.96 (principal values +3.63, +3.91 and +4.32), Sc +4.06, O1 −2.68 (principal values −3.16, −2.90 and −1.99), O2 −2.66 (principal values −3.35, −2.47 and −2.17).", "Static permittivity, with the ions free and the cell held: 26.4 along a, 30.4 along b and 30.8 along c, with a mean of 29.2. Of the 24.4 that the ions add to the mean, 4.59 comes from the vibration at 132 cm⁻¹ (kinetic energy 66% O, 23% Nd and 11% Sc), 4.27 from that at 157 cm⁻¹ (55% O, 31% Nd and 15% Sc) and 2.63 from that at 263 cm⁻¹ (75% Sc and 24% O). The lowest vibration that adds 0.1 or more is at 96 cm⁻¹ (81% Nd and 14% Sc), and adds 0.17. The polar vibrations' mean frequency, weighted by what each adds and taken over inverse squares, is 184 cm⁻¹.", "Optical vibrations at Γ, without the longitudinal shift, run from 85 to 620 cm⁻¹, and number 57. The lowest one's kinetic energy is 82% Nd and 13% O, and the highest one's 100% O. With the field that a long polar wave brings, the polar vibrations reach 617 cm⁻¹ at most, so the highest frequency is still the 620 of one that isn't polar."]}, "run_times": {"this_calculation": ["Our DFT code, BLYP DFPT Γ-point phonons, permittivity and Born charges with their ground state (20 atoms, 36 k-points, 144-point k-mesh for the field's response in a reduced basis): 84 s on 16 vCPUs (AMD EPYC)."]}}